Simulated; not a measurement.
{"formula": "CsGdCdSe3", "space_group": "Cmcm", "property": "the gap and the moments in a hybrid functional", "method": {"name": "a hybrid functional, starting from the crystal as relaxed in r²SCAN+rVV10", "program": "dft", "settings": {"hybrid": "r2SCANh"}, "run_in": "r²SCANh", "as_run": ["The DFT code calculated the crystal as relaxed in r²SCAN+rVV10, with no atom moved and in its magnetic order, in r²SCANh, which has 10% exact exchange at every range, with the rest of exchange and correlation from r²SCAN."], "in_general": "Bands and any moments are made self-consistent in the hybrid from the ground state's magnetic order, with atoms held and without spin–orbit coupling. The less a crystal screens, the more exact exchange it needs. In our tests against 125 nonmagnetic solids' measured gaps, HSE06 was mostly nearer where PBE0 gave under 5 eV, which averaged 0.5 too wide. PBE0 was nearer above. Beyond 6.5 eV both fell short. The DFT code gives the levels and the moments, and our own scripts find the band edges among them."}, "notes": ["The DFT code calculated the crystal as relaxed in r²SCAN+rVV10, with no atom moved and in its magnetic order, in r²SCANh, which has 10% exact exchange at every range, with the rest of exchange and correlation from r²SCAN."], "structure": {"cell": {"a": 4.281, "b": 15.797, "c": 11.156}, "sites": [["Cs", "4c", 0, 0.2571, 0.25], ["Gd", "4a", 0, 0, 0], ["Cd", "4c", 0, 0.5423, 0.25], ["Se", "4c", 0, 0.9403, 0.25], ["Se", "8f", 0, 0.3782, 0.5463]], "relaxed_in": "r²SCAN+rVV10", "starting_structure": "a measured one from the Crystallography Open Database"}, "values": {"band_gap_by_r²SCANh_in_eV": 3.25}, "notes_on_the_results": {"notes": ["Band gap (r²SCANh): 3.25 eV, direct. That is in the zone of the magnetic cell, which is twice as large as the crystal's primitive cell and folds its bands. r²SCAN+rVV10's own gap is 2.55 eV, and its least direct gap is 2.57 eV.", "Moments in r²SCANh: Gd 7.02 (6.99 before) μB, with a net moment of 0.00 μB per formula unit."]}, "run_times": {"this_calculation": ["r²SCANh single point with band energies (24 atoms, 12 k-points, bands at 6 k-points, spin-polarised): 63 s on 32 vCPUs (AMD EPYC)."]}}